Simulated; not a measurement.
{"formula": "C10H8Cl3NOS", "space_group": "P-1", "property": "electric field gradients and quadrupole couplings", "method": {"name": "r²SCAN+rVV10", "program": "dft", "known_error": "In our tests on 74 crystals, 83 quadrupole couplings of various elements lay typically 10% from the measured ones, and within 25% four times in five, though small ones can be far off."}, "notes": ["The gradients are for atoms at rest. Vzz is the tensor's principal value of largest size. A coupling is the size of eQVzz/h, for the isotope's tabulated quadrupole moment Q (Stone, IAEA, INDC(NDS)-0833, 2021). A site's number counts its element's sites in the structure's order.", "Our tests had no ²H, and no ¹⁴N in a molecule. Where water or a CH₃, NH₃ or NH₄ group turns, a measured coupling is an average, and can be far smaller.", "The remaining notes are on the crystal's structure and ground state.", "In a crystal of molecules, the gap in r²SCAN+rVV10 was typically 35 to 45% narrower than by G₀W₀ in our tests."], "structure": {"cell": {"a": 6.143, "b": 9.407, "c": 10.396, "alpha": 102.57, "beta": 90.68, "gamma": 99.55}, "sites": [["C", "2i", 0.0538, 0.1377, 0.4267], ["C", "2i", 0.028, 0.0979, 0.8209], ["C", "2i", 0.059, 0.2806, 0.5272], ["C", "2i", 0.0722, 0.2406, 0.8987], ["C", "2i", 0.1886, 0.0457, 0.7388], ["C", "2i", 0.2767, 0.3294, 0.8979], ["C", "2i", 0.299, 0.8061, 0.6275], ["C", "2i", 0.3154, 0.72, 0.7381], ["C", "2i", 0.3946, 0.1336, 0.7376], ["C", "2i", 0.438, 0.2746, 0.8183], ["H", "2i", 0.0541, 0.7189, 0.0387], ["H", "2i", 0.1301, 0.9718, 0.177], ["H", "2i", 0.1102, 0.2654, 0.6233], ["H", "2i", 0.1773, 0.3685, 0.5007], ["H", "2i", 0.31, 0.4408, 0.9588], ["H", "2i", 0.4016, 0.6576, 0.1837], ["H", "2i", 0.4655, 0.8656, 0.6206], ["H", "2i", 0.52, 0.0947, 0.6733], ["O", "2i", 0.2034, 0.0661, 0.4186], ["N", "2i", 0.1381, 0.9031, 0.6519], ["S", "2i", 0.2174, 0.679, 0.4693], ["Cl", "2i", 0.0526, 0.6203, 0.7627], ["Cl", "2i", 0.4205, 0.843, 0.8901], ["Cl", "2i", 0.496, 0.4047, 0.3098]], "relaxed_in": "r²SCAN+rVV10", "starting_structure": "a measured one from the Crystallography Open Database"}, "values": {"sites": {"C1": {"Vzz_1e21_V_per_m2": 3.36, "asymmetry": 0.66}, "C2": {"Vzz_1e21_V_per_m2": 2.77, "asymmetry": 0.22}, "C3": {"Vzz_1e21_V_per_m2": 2.58, "asymmetry": 0.48}, "C4": {"Vzz_1e21_V_per_m2": 3.02, "asymmetry": 0.08}, "C5": {"Vzz_1e21_V_per_m2": -3.04, "asymmetry": 0.38}, "C6": {"Vzz_1e21_V_per_m2": 2.78, "asymmetry": 0.21}, "C7": {"Vzz_1e21_V_per_m2": -2.88, "asymmetry": 0.4}, "C8": {"Vzz_1e21_V_per_m2": -3.02, "asymmetry": 0.04}, "C9": {"Vzz_1e21_V_per_m2": 2.69, "asymmetry": 0.2}, "C10": {"Vzz_1e21_V_per_m2": 2.88, "asymmetry": 0.14}, "H1": {"Vzz_1e21_V_per_m2": 2.9, "asymmetry": 0.06, "isotope": "2H", "quadrupole_coupling_size_MHz": 0.2, "highest_NQR_line_MHz": 0.153}, "H2": {"Vzz_1e21_V_per_m2": 2.9, "asymmetry": 0.07, "isotope": "2H", "quadrupole_coupling_size_MHz": 0.2, "highest_NQR_line_MHz": 0.154}, "H3": {"Vzz_1e21_V_per_m2": 2.74, "asymmetry": 0.04, "isotope": "2H", "quadrupole_coupling_size_MHz": 0.189, "highest_NQR_line_MHz": 0.144}, "H4": {"Vzz_1e21_V_per_m2": 2.69, "asymmetry": 0.03, "isotope": "2H", "quadrupole_coupling_size_MHz": 0.186, "highest_NQR_line_MHz": 0.14}, "H5": {"Vzz_1e21_V_per_m2": 2.91, "asymmetry": 0.07, "isotope": "2H", "quadrupole_coupling_size_MHz": 0.201, "highest_NQR_line_MHz": 0.154}, "H6": {"Vzz_1e21_V_per_m2": 2.91, "asymmetry": 0.06, "isotope": "2H", "quadrupole_coupling_size_MHz": 0.201, "highest_NQR_line_MHz": 0.153}, "H7": {"Vzz_1e21_V_per_m2": 2.45, "asymmetry": 0.05, "isotope": "2H", "quadrupole_coupling_size_MHz": 0.169, "highest_NQR_line_MHz": 0.129}, "H8": {"Vzz_1e21_V_per_m2": 2.8, "asymmetry": 0.08, "isotope": "2H", "quadrupole_coupling_size_MHz": 0.194, "highest_NQR_line_MHz": 0.149}, "O": {"Vzz_1e21_V_per_m2": -14.6, "asymmetry": 0.2, "isotope": "17O", "quadrupole_coupling_size_MHz": 9.05, "highest_NQR_line_MHz": 2.7}, "N": {"Vzz_1e21_V_per_m2": -9.31, "asymmetry": 0.17, "isotope": "14N", "quadrupole_coupling_size_MHz": 4.6, "highest_NQR_line_MHz": 3.65}, "S": {"Vzz_1e21_V_per_m2": -28.5, "asymmetry": 0.6, "isotope": "33S", "quadrupole_coupling_size_MHz": 47.8, "highest_NQR_line_MHz": 25.3}, "Cl1": {"Vzz_1e21_V_per_m2": 38.3, "asymmetry": 0.01, "Vzz_axis": "towards a neighbouring C", "isotope": "35Cl", "quadrupole_coupling_size_MHz": 75.6, "highest_NQR_line_MHz": 37.8}, "Cl2": {"Vzz_1e21_V_per_m2": 38.9, "asymmetry": 0.03, "Vzz_axis": "towards a neighbouring C", "isotope": "35Cl", "quadrupole_coupling_size_MHz": 76.8, "highest_NQR_line_MHz": 38.4}, "Cl3": {"Vzz_1e21_V_per_m2": 38.6, "asymmetry": 0.03, "Vzz_axis": "towards a neighbouring C", "isotope": "35Cl", "quadrupole_coupling_size_MHz": 76.3, "highest_NQR_line_MHz": 38.2}}}, "ground_state": {"method": "r²SCAN+rVV10", "program": "dft", "energy_above_hull_meV_per_atom": 295, "magnetic_order": "none"}, "notes_on_the_results": {"notes": ["By Löwdin's projections, Cl1's p orbital along the axis of Vzz holds 1.25 electrons, and the two across it 1.94 each on average; Cl2's p orbital along the axis of Vzz holds 1.24 electrons, and the two across it 1.94 each on average; Cl3's p orbital along the axis of Vzz holds 1.24 electrons, and the two across it 1.94 each on average. These counts move charge from anions to cations, so they compare only between sites with like neighbours, and to about 0.03 electron. In our tests such counts followed large changes of a gradient, but not always those of about 10%.", "The remaining notes are on the crystal's structure and ground state.", "Its volume ends 7% smaller than in the measured structure from which it began. The calculation leaves out thermal and zero-point expansion."]}, "run_times": {"this_property": ["r²SCAN+rVV10 single point with electric field gradients (48 atoms, 72 k-points): 28 s on 16 vCPUs (Intel Xeon).", "r²SCAN+rVV10 single point (48 atoms, 72 k-points): 35 s on 16 vCPUs (Intel Xeon).", "Together these used 17 vCPU-minutes."]}}